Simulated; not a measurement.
{"formula": "CsIrF6", "space_group": "R-3", "property": "altermagnetism and spin splitting", "method": {"name": "r²SCAN", "program": "dft", "known_error": "Its classing of a given order agreed with a second analysis for all 137 antiferromagnets in our tests, so it is as sure as the calculated order and structure."}, "notes": ["In the calculated order, spins are opposed in all of the Ir–Ir pairs at 5.25 Å and in none at 6.96 Å. The real crystal's pattern can be another.", "The values leave out spin–orbit coupling.", "The remaining notes are on the crystal's structure and ground state.", "The magnetic orders were compared without spin–orbit coupling, which is strong on Ir, and can change which is lowest.", "r²SCAN can choose the wrong magnetic order, or give one to a crystal that really has none."], "caution": "The crystal's structure or ground state is in some doubt; see the notes after the results.", "structure": {"cell": {"a": 7.862, "c": 7.915}, "sites": [["Cs", "3a", 0, 0, 0], ["Ir", "3b", 0, 0, 0.5], ["F", "18f", 0.0477, 0.2172, 0.636]], "relaxed_in": "r²SCAN", "starting_structure": "a calculated one, made by putting other elements into a structure from the Materials Project or the Crystallography Open Database and relaxing it with the learned potential PET-OMat"}, "values": {"is_altermagnet": false, "largest_spin_moment_within_a_sphere_μB": 0.92}, "ground_state": {"method": "r²SCAN", "program": "dft", "energy_above_hull_meV_per_atom": 0, "magnetic_order": "antiferromagnetic"}, "notes_on_the_results": {"notes": ["It isn't an altermagnet, since a translation takes one spin's atoms to the other's, which makes the two spins' bands the same at every k-point. None of the orders that were searched is one.", "The remaining notes are on the crystal's structure and ground state.", "Without a U, the gap in r²SCAN of a compound with moments on an open d shell can be several times too narrow.", "By the formula's charges, its Ir has four 5d electrons, and in an octahedron spin–orbit coupling usually leaves such an ion with no moment (J = 0). So the real crystal may well have no moments on Ir, and no order of them. In our tests K₂OsBr₆ and Ba₂YIrO₆ kept their moments even with the coupling, though both are really non-magnetic (Warzanowski et al., doi:10.1103/PhysRevB.108.125120, 2023; and Hammerath et al., arXiv:1707.06027, 2017)."]}}